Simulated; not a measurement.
{"formula": "Cs2NaMnF6", "space_group": "C2/m", "property": "infrared spectrum", "method": {"name": "r²SCAN+U (U = 1.7 eV on Mn), from the harmonic vibrations at Γ and the Born charges, with those charges from Berry phases, and with the electronic permittivity in HSE06", "program": "dft", "known_error": "In our tests of r²SCAN on 200 measured infrared and Raman lines of 41 crystals, half of the frequencies were within 1.6% and nine in ten within 7%, soft ones worst, but no intensity was compared with a measurement; none of those tests was on a magnet."}, "notes": ["In our tests HSE06's electronic permittivity was 5% below the measured one in MnO, and 7 to 25% below PBEsol+U's in four oxides.", "By symmetry, the optical modes are 16Ag + 11Bg, seen in Raman spectra alone; and 12Au + 18Bu, seen in infrared spectra alone.", "Only a few kinds of bond are examined in naming a mode's motion, so it may also stretch others.", "The lines are at their harmonic, transverse frequencies. Stability away from Γ wasn't calculated. Intensities are areas, averaged over directions and for a mole of the formula as it's written. A relative one has the largest as 100, and is null where symmetry forbids the line. Brackets give the direction of the field that is absorbed. Only the main shares of the kinetic energy are given.", "The remaining notes are on the crystal's structure and ground state.", "In our tests on five chlorides and bromides, the gap in r²SCAN with a U was up to 1.5 eV too narrow. We have tested no fluoride, whose gap may be several eV too narrow.", "r²SCAN+U can choose the wrong magnetic order, or give one to a crystal that really has none.", "With a U, an order of the d orbitals can distort a crystal far more than it really does."], "caution": "The crystal's structure or ground state is in some doubt; see the notes after the results.", "values": {"infrared_active_lines": 30, "strongest_line_cm-1": 535, "its_intensity_km_per_mol": 455, "total_intensity_km_per_mol": 1985, "highest_polar_longitudinal_frequency_cm-1": 592, "lines": [{"frequency_cm-1": 52, "symmetry": "Bg", "relative_intensity": null, "raman_active": true, "kinetic_energy": "Cs 72%, F 25%"}, {"frequency_cm-1": 54, "symmetry": "Bu (⊥ b)", "relative_intensity": 0, "raman_active": false, "kinetic_energy": "Cs 75%"}, {"frequency_cm-1": 55, "symmetry": "Au (∥ b)", "relative_intensity": 0, "raman_active": false, "kinetic_energy": "Cs 74%, F 16%"}, {"frequency_cm-1": 55, "symmetry": "Ag", "relative_intensity": null, "raman_active": true, "kinetic_energy": "Cs 87%"}, {"frequency_cm-1": 61, "symmetry": "Ag", "relative_intensity": null, "raman_active": true, "kinetic_energy": "Cs 94%"}, {"frequency_cm-1": 64, "symmetry": "Bu (⊥ b)", "relative_intensity": 0, "raman_active": false, "kinetic_energy": "Cs 95%"}, {"frequency_cm-1": 71, "symmetry": "Ag", "relative_intensity": null, "raman_active": true, "kinetic_energy": "Cs 99%"}, {"frequency_cm-1": 75, "symmetry": "Ag", "relative_intensity": null, "raman_active": true, "kinetic_energy": "Cs 99%"}, {"frequency_cm-1": 76, "symmetry": "Bg", "relative_intensity": null, "raman_active": true, "kinetic_energy": "Cs 98%"}, {"frequency_cm-1": 81, "symmetry": "Bu (⊥ b)", "relative_intensity": 12, "raman_active": false, "kinetic_energy": "Cs 46%, F 33%, Mn 15%"}, {"frequency_cm-1": 86, "symmetry": "Bg", "relative_intensity": null, "raman_active": true, "kinetic_energy": "F 77%, Cs 23%", "motion": "turns MnF₆ groups"}, {"frequency_cm-1": 92, "symmetry": "Ag", "relative_intensity": null, "raman_active": true, "kinetic_energy": "F 82%, Cs 17%", "motion": "turns MnF₆ groups"}, {"frequency_cm-1": 95, "symmetry": "Au (∥ b)", "relative_intensity": 10, "raman_active": false, "kinetic_energy": "Cs 38%, F 37%, Mn 18%"}, {"frequency_cm-1": 96, "symmetry": "Bu (⊥ b)", "relative_intensity": 10, "raman_active": false, "kinetic_energy": "Cs 39%, F 38%, Mn 16%"}, {"frequency_cm-1": 100, "symmetry": "Bg", "relative_intensity": null, "raman_active": true, "kinetic_energy": "F 97%", "motion": "turns MnF₆ groups"}, {"frequency_cm-1": 104, "symmetry": "Au (∥ b)", "relative_intensity": 7, "raman_active": false, "kinetic_energy": "F 45%, Cs 30%, Mn 26%", "motion": "shifts MnF₆ groups"}, {"frequency_cm-1": 108, "symmetry": "Bu (⊥ b)", "relative_intensity": 8, "raman_active": false, "kinetic_energy": "F 48%, Cs 27%, Mn 25%", "motion": "shifts MnF₆ groups"}, {"frequency_cm-1": 110, "symmetry": "Bg", "relative_intensity": null, "raman_active": true, "kinetic_energy": "F 99%", "motion": "turns MnF₆ groups"}, {"frequency_cm-1": 126, "symmetry": "Bg", "relative_intensity": null, "raman_active": true, "kinetic_energy": "F 92%", "motion": "turns MnF₆ groups"}, {"frequency_cm-1": 129, "symmetry": "Bu (⊥ b)", "relative_intensity": 0, "raman_active": false, "kinetic_energy": "F 57%, Mn 40%", "motion": "shifts MnF₆ groups"}, {"frequency_cm-1": 131, "symmetry": "Ag", "relative_intensity": null, "raman_active": true, "kinetic_energy": "F 91%", "motion": "turns MnF₆ groups"}, {"frequency_cm-1": 161, "symmetry": "Au (∥ b)", "relative_intensity": 0, "raman_active": false, "kinetic_energy": "F 97%", "motion": "bends MnF₆ groups"}, {"frequency_cm-1": 161, "symmetry": "Bu (⊥ b)", "relative_intensity": 3, "raman_active": false, "kinetic_energy": "F 96%", "motion": "bends MnF₆ groups"}, {"frequency_cm-1": 165, "symmetry": "Au (∥ b)", "relative_intensity": 9, "raman_active": false, "kinetic_energy": "F 96%", "motion": "bends MnF₆ groups"}, {"frequency_cm-1": 180, "symmetry": "Au (∥ b)", "relative_intensity": 0, "raman_active": false, "kinetic_energy": "F 99%", "motion": "bends MnF₆ groups"}, {"frequency_cm-1": 184, "symmetry": "Bg", "relative_intensity": null, "raman_active": true, "kinetic_energy": "Na 64%, F 35%"}, {"frequency_cm-1": 189, "symmetry": "Bu (⊥ b)", "relative_intensity": 4, "raman_active": false, "kinetic_energy": "F 64%, Na 31%", "motion": "bends MnF₆ groups"}, {"frequency_cm-1": 202, "symmetry": "Au (∥ b)", "relative_intensity": 16, "raman_active": false, "kinetic_energy": "Na 70%, F 28%"}, {"frequency_cm-1": 203, "symmetry": "Ag", "relative_intensity": null, "raman_active": true, "kinetic_energy": "Na 81%, F 18%"}, {"frequency_cm-1": 209, "symmetry": "Ag", "relative_intensity": null, "raman_active": true, "kinetic_energy": "F 52%, Na 48%"}, {"frequency_cm-1": 214, "symmetry": "Au (∥ b)", "relative_intensity": 0, "raman_active": false, "kinetic_energy": "F 95%", "motion": "bends MnF₆ groups"}, {"frequency_cm-1": 215, "symmetry": "Bu (⊥ b)", "relative_intensity": 10, "raman_active": false, "kinetic_energy": "F 51%, Na 48%"}, {"frequency_cm-1": 216, "symmetry": "Bg", "relative_intensity": null, "raman_active": true, "kinetic_energy": "F 100%", "motion": "bends MnF₆ groups"}, {"frequency_cm-1": 221, "symmetry": "Ag", "relative_intensity": null, "raman_active": true, "kinetic_energy": "F 88%", "motion": "bends MnF₆ groups"}, {"frequency_cm-1": 222, "symmetry": "Bg", "relative_intensity": null, "raman_active": true, "kinetic_energy": "F 85%", "motion": "bends MnF₆ groups"}, {"frequency_cm-1": 236, "symmetry": "Bu (⊥ b)", "relative_intensity": 39, "raman_active": false, "kinetic_energy": "Na 67%, F 29%"}, {"frequency_cm-1": 256, "symmetry": "Ag", "relative_intensity": null, "raman_active": true, "kinetic_energy": "F 82%, Na 17%", "motion": "bends MnF₆ groups"}, {"frequency_cm-1": 265, "symmetry": "Bg", "relative_intensity": null, "raman_active": true, "kinetic_energy": "F 90%", "motion": "stretches Mn–F antisymmetrically"}, {"frequency_cm-1": 268, "symmetry": "Au (∥ b)", "relative_intensity": 9, "raman_active": false, "kinetic_energy": "F 82%, Mn 17%", "motion": "bends MnF₆ groups"}, {"frequency_cm-1": 269, "symmetry": "Ag", "relative_intensity": null, "raman_active": true, "kinetic_energy": "F 99%", "motion": "bends MnF₆ groups"}, {"frequency_cm-1": 273, "symmetry": "Bu (⊥ b)", "relative_intensity": 14, "raman_active": false, "kinetic_energy": "F 78%, Mn 21%", "motion": "bends MnF₆ groups"}, {"frequency_cm-1": 280, "symmetry": "Au (∥ b)", "relative_intensity": 0, "raman_active": false, "kinetic_energy": "F 67%, Mn 26%", "motion": "bends MnF₆ groups"}, {"frequency_cm-1": 282, "symmetry": "Bu (⊥ b)", "relative_intensity": 1, "raman_active": false, "kinetic_energy": "F 64%, Mn 28%", "motion": "bends MnF₆ groups"}, {"frequency_cm-1": 286, "symmetry": "Bg", "relative_intensity": null, "raman_active": true, "kinetic_energy": "F 99%", "motion": "stretches Mn–F antisymmetrically"}, {"frequency_cm-1": 287, "symmetry": "Bu (⊥ b)", "relative_intensity": 6, "raman_active": false, "kinetic_energy": "Mn 45%, F 44%", "motion": "bends MnF₆ groups"}, {"frequency_cm-1": 301, "symmetry": "Ag", "relative_intensity": null, "raman_active": true, "kinetic_energy": "F 87%", "motion": "bends MnF₆ groups"}, {"frequency_cm-1": 309, "symmetry": "Ag", "relative_intensity": null, "raman_active": true, "kinetic_energy": "F 96%", "motion": "stretches Mn–F antisymmetrically"}, {"frequency_cm-1": 310, "symmetry": "Bu (⊥ b)", "relative_intensity": 9, "raman_active": false, "kinetic_energy": "F 82%, Mn 17%", "motion": "bends MnF₆ groups"}, {"frequency_cm-1": 330, "symmetry": "Ag", "relative_intensity": null, "raman_active": true, "kinetic_energy": "F 89%", "motion": "stretches Mn–F antisymmetrically"}, {"frequency_cm-1": 338, "symmetry": "Bu (⊥ b)", "relative_intensity": 14, "raman_active": false, "kinetic_energy": "F 74%, Mn 25%", "motion": "stretches Mn–F antisymmetrically"}, {"frequency_cm-1": 351, "symmetry": "Bu (⊥ b)", "relative_intensity": 70, "raman_active": false, "kinetic_energy": "F 61%, Mn 33%", "motion": "stretches Mn–F antisymmetrically"}, {"frequency_cm-1": 515, "symmetry": "Ag", "relative_intensity": null, "raman_active": true, "kinetic_energy": "F 100%", "motion": "stretches Mn–F symmetrically"}, {"frequency_cm-1": 531, "symmetry": "Ag", "relative_intensity": null, "raman_active": true, "kinetic_energy": "F 99%", "motion": "stretches Mn–F symmetrically"}, {"frequency_cm-1": 535, "symmetry": "Au (∥ b)", "relative_intensity": 100, "raman_active": false, "kinetic_energy": "F 56%, Mn 43%", "motion": "stretches Mn–F antisymmetrically"}, {"frequency_cm-1": 543, "symmetry": "Au (∥ b)", "relative_intensity": 0, "raman_active": false, "kinetic_energy": "F 57%, Mn 43%", "motion": "stretches Mn–F antisymmetrically"}, {"frequency_cm-1": 544, "symmetry": "Bu (⊥ b)", "relative_intensity": 63, "raman_active": false, "kinetic_energy": "F 57%, Mn 43%", "motion": "stretches Mn–F antisymmetrically"}, {"frequency_cm-1": 579, "symmetry": "Bu (⊥ b)", "relative_intensity": 18, "raman_active": false, "kinetic_energy": "F 56%, Mn 43%", "motion": "stretches Mn–F antisymmetrically"}]}, "structure": {"cell": {"a": 11.012, "b": 6.161, "c": 10.757, "beta": 109.4}, "sites": [["Cs", "4i", 0.1358, 0, 0.383], ["Cs", "4i", 0.2778, 0, 0.8484], ["Na", "4i", 0.4114, 0, 0.2107], ["Mn", "2a", 0, 0, 0], ["Mn", "2d", 0, 0.5, 0.5], ["F", "4i", 0.1986, 0, 0.112], ["F", "4i", 0.3894, 0, 0.6253], ["F", "8j", 0.032, 0.2166, 0.8921], ["F", "8j", 0.1021, 0.2878, 0.6116]], "relaxed_in": "r²SCAN+U (U = 1.7 eV on Mn)", "starting_structure": "a calculated one from the Materials Project"}, "ground_state": {"method": "r²SCAN+U", "program": "dft", "energy_above_hull_meV_per_atom": 0, "magnetic_order": "ferromagnetic", "kind_of_order_is_decided_in_this_method": false}, "notes_on_the_results": {"notes": ["The Born charges, as means over directions and each element's atoms, are 1.35 for Cs, 1.14 for Na, 2.92 for Mn and −1.13 for F. A line's dipole needn't follow from the mean Born charges, since their principal values run from −1.64 to −0.75 for F.", "The remaining notes are on the crystal's structure and ground state.", "The crystal's relaxation began in space group R-3m with 20 atoms in the primitive cell, and didn't keep that symmetry.", "The magnetic order is undecided, since the lowest states are too close to rank with confidence."]}, "run_times": {"this_property": ["r²SCAN+U finite-difference Γ-point phonons with their ground state (20 atoms, 64 k-points, spin-polarised): 13 min on 16 vCPUs (Intel Xeon).", "r²SCAN+U single point with Berry-phase polarisation, 37 runs (20 atoms, 75 k-points, spin-polarised): 9 to 95 s each on 16 vCPUs, summing to 18 min.", "HSE06 single point (20 atoms, 15 k-points, spin-polarised): 97 s on 16 vCPUs (AMD EPYC).", "HSE06 DFPT permittivity and Born charges with their ground state (20 atoms, 15 k-points, further k-points of its own for the field's response, spin-polarised): 4.9 min on 32 vCPUs (Intel Xeon).", "Together these used 11 vCPU-hours."]}}